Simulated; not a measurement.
{"formula": "LiInZrSe3", "space_group": "Cmcm", "property": "electric field gradients and quadrupole couplings", "method": {"name": "r²SCAN", "program": "dft", "known_error": "In our tests on 74 crystals, 83 quadrupole couplings of various elements lay typically 10% from the measured ones, and within 25% four times in five, though small ones can be far off."}, "notes": ["The gradients are for atoms at rest. Vzz is the tensor's principal value of largest size. A coupling is the size of eQVzz/h, for the isotope's tabulated quadrupole moment Q (Stone, IAEA, INDC(NDS)-0833, 2021). A site's number counts its element's sites in the structure's order.", "Spin–orbit coupling is left out, which can move the gradients at and beside In. In our tests it moved some heavy elements' by next to nothing, and Bi's in Bi₂Se₃ by over half."], "values": {"sites": {"Li": {"Vzz_1e21_V_per_m2": -0.101, "asymmetry": 0.15, "isotope": "7Li", "quadrupole_coupling_size_MHz": 0.098, "highest_NQR_line_MHz": 0.049}, "In": {"Vzz_1e21_V_per_m2": -3.78, "asymmetry": 0.34, "Vzz_axis": "along b", "isotope": "115In", "quadrupole_coupling_size_MHz": 70.5, "highest_NQR_line_MHz": 11.6}, "Zr": {"Vzz_1e21_V_per_m2": 6.87, "asymmetry": 0.18, "isotope": "91Zr", "quadrupole_coupling_size_MHz": 29.2, "highest_NQR_line_MHz": 8.72}, "Se1": {"Vzz_1e21_V_per_m2": -5.01, "asymmetry": 0.13}, "Se2": {"Vzz_1e21_V_per_m2": 2.99, "asymmetry": 0.41}}}, "structure": {"cell": {"a": 3.874, "b": 14.317, "c": 10.68}, "sites": [["Li", "4c", 0, 0.4298, 0.25], ["In", "4c", 0, 0.7062, 0.25], ["Zr", "4a", 0, 0, 0], ["Se", "4c", 0, 0.0451, 0.25], ["Se", "8f", 0, 0.3706, 0.0316]], "relaxed_in": "r²SCAN", "starting_structure": "a calculated one from the Open Quantum Materials Database"}, "ground_state": {"method": "r²SCAN", "program": "dft", "energy_above_hull_meV_per_atom": 65, "magnetic_order": "none"}, "notes_on_the_results": {"notes": ["By Löwdin's projections, In's p orbital along the axis of Vzz holds 0.38 electrons, and the two across it 0.32 each on average. These counts move charge from anions to cations, so they compare only between sites with like neighbours, and to about 0.03 electron. In our tests an imbalance of under 0.2 electron followed the gradient poorly.", "The remaining notes are on the crystal's structure and ground state.", "At its size, the gap in r²SCAN is typically 20 to 40% too narrow, by our tests, and can be under half the real one."]}, "run_times": {"this_property": ["r²SCAN single point with electric field gradients (12 atoms, 144 k-points): 30 s on 4 vCPUs (Intel Xeon).", "r²SCAN single point (12 atoms, 144 k-points): 40 s on 4 vCPUs (Intel Xeon).", "Together these used 4.7 vCPU-minutes."]}}